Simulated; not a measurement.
{"formula": "Ba2PbUO6", "space_group": "Fm-3m", "property": "lattice thermal conductivity", "of": {"temperature_K": 300}, "method": {"name": "harmonic phonons by finite displacements in r²SCAN", "program": "Our DFT code for the forces and phonopy 4.13 for the interpolation, with our own scripts for the force constants and sums", "known_error": "In our tests of r²SCAN, 11 of 136 crystals with a measured structure had an imaginary mode, and in 7 crystals whose lowest mode was at 20i to 73i cm⁻¹, VASP's lay within 9 cm⁻¹ of it."}, "notes": ["The vibrations are calculated without spin–orbit coupling, which can shift them with such heavy atoms.", "The remaining notes are on the crystal's structure and ground state.", "Where empty 5f levels set the gap, that in r²SCAN can be far narrower than a hybrid functional's, and we haven't tested it against measurement.", "With spin–orbit coupling a gap in r²SCAN is usually too narrow, so it needn't be nearer the real one than the gap without."], "caution": "Some of these results are doubtful; see the notes after them.", "structure": {"cell": {"a": 8.961}, "sites": [["Ba", "8c", 0.25, 0.25, 0.25], ["Pb", "4a", 0, 0, 0], ["U", "4b", 0.5, 0.5, 0.5], ["O", "24e", 0.2686, 0, 0]], "relaxed_in": "r²SCAN", "starting_structure": "a calculated one from the Materials Project"}, "values": {"conductivity_W_per_m_K": null}, "ground_state": {"method": "r²SCAN", "program": "our DFT code", "energy_above_hull_meV_per_atom": 115, "magnetic_order": "none"}, "notes_on_the_results": {"notes": ["No conductivity was calculated, since the Boltzmann equation needs every phonon to be real.", "There are imaginary modes at 6 of the 6 wavevectors that were calculated. The lowest calculated mode is 175i cm⁻¹ at Γ. It has 100% of its kinetic energy on O. O moves furthest. So the crystal would distort at 0 K, unless zero-point motion prevents it. Heat can make such a structure stable, which harmonic phonons can't show."]}, "run_times": {"this_property": ["Our DFT code, r²SCAN single point, 5 runs (10 atoms, 128 k-points): 8 to 27 s each on 4 vCPUs (AMD EPYC), summing to 1.9 min.", "Our DFT code, r²SCAN single point, 20 runs: from 15 s (20 atoms, 64 k-points) to 33 s (40 atoms, 32 k-points) on 16 vCPUs, summing to 7.8 min.", "Our DFT code, r²SCAN DFPT permittivity and Born charges with their ground state (10 atoms, 5×5×5 k-mesh, 6×6×6 k-mesh for the field's response in a reduced basis, 10×10×10 k-mesh for the sum of the electric susceptibility): 60 s on 16 vCPUs (AMD EPYC).", "phonopy, phonon spectrum and thermal properties from given force constants (10 atoms): 2 s on 4 vCPUs (AMD EPYC).", "phonopy, phonon density of states from given force constants (10 atoms): 2 s on 4 vCPUs (AMD EPYC).", "Together these used 2.5 vCPU-hours."]}}